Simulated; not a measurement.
{"formula": "AgV2F11", "space_group": "I4/mcm", "property": "band gap", "method": {"name": "HSE06, without phonons or spin–orbit coupling, but for the values that name the coupling", "program": "dft", "known_error": "In our tests on nine compounds of Cu with an early transition metal, HSE06 was usually too wide, by 0.3 eV on average, and in two such oxides of Ag it was within 0.25."}, "notes": ["The change that spin–orbit coupling makes to the gap is from HSE06 made self-consistent with it.", "Coordinates of k are in the reciprocal axes of the conventional cell."], "structure": {"cell": {"a": 8.797, "c": 10.154}, "sites": [["Ag", "4a", 0, 0, 0.25], ["V", "8h", 0.1587, 0.6587, 0], ["F", "4d", 0, 0.5, 0], ["F", "8h", 0.295, 0.795, 0], ["F", "32m", 0.0521, 0.2464, 0.3767]], "relaxed_in": "r²SCAN", "starting_structure": "a calculated one from the Alexandria database"}, "values": {"band_gap_eV": 2.82, "gap_type": "indirect", "valence_top_at": "Γ", "conduction_bottom_at": "zone-boundary point k = (0, 0, 1)", "least_direct_gap_eV": 2.86, "least_direct_gap_at": "Γ", "band_gap_with_spin_orbit_eV": 2.66, "least_direct_gap_with_spin_orbit_eV": 2.7}, "ground_state": {"method": "r²SCAN", "program": "dft", "energy_above_hull_meV_per_atom": 28, "band_gap_eV": 1.6, "magnetic_order": "none"}, "notes_on_the_results": {"notes": ["The remaining notes are on the crystal's structure and ground state.", "The crystal's relaxation began in space group Ibam with 28 atoms in the primitive cell, and ended within 0.03 Å of the higher symmetry of space group I4/mcm."]}, "run_times": {"this_property": ["HSE06 single point with band energies, 2 runs (28 atoms): 12 s (2×2×2 k-mesh, bands at 1 k-point) and 39 s (3×3×3 k-mesh, bands at 5 k-points) on 16 vCPUs (AMD EPYC).", "r²SCAN+SOC single point with band energies (28 atoms, 16 k-points, with a search for the band edges over many further k-points): 18 s on 16 vCPUs (AMD EPYC).", "HSE06+SOC single point with band energies (28 atoms, 2×2×2 k-mesh, bands at 1 k-point): 38 s on 32 vCPUs (AMD EPYC).", "Together these used 39 vCPU-minutes."]}}